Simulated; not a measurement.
{"property": "adsorption energy", "adsorbate": "SiMe4", "adsorbate_name": "tetramethylsilane", "adsorbate_formula": "C4H12Si", "surface": "bare rutile SnO₂(110)", "series": ["Adsorption of trimethylsilyl compounds, Me3SiX, on bare rutile SnO₂(110), changing the group X", "Adsorption of the methylchlorosilanes on bare rutile SnO₂(110), changing the number of Cl", "Adsorption of the methylsilanes on bare rutile SnO₂(110), changing the number of methyl groups", "Adsorption of the compounds SiX4 on bare rutile SnO₂(110), changing the ligands", "Adsorption of SiMe4 on bare oxides, changing the oxide", "Adsorption of SiMe4 on rutile SnO₂(110), changing how the surface is ended"], "definition": "The energy of the slab with one adsorbate, less those of the relaxed clean slab and the free adsorbate, so that a negative one means binding. It has no zero-point, thermal or spin–orbit term.", "method": "Plane-wave PAW DFT, with a dipole correction and Gaussian smearing of 0.01 eV, extrapolated to none. r²SCAN+rVV10 relaxed the slabs at a cutoff of 570 eV with the Γ point. rev-vdW-DF2, RPBE-D3, HSE06-D3 and ωB97M-V are self-consistent single points on those structures, at 510 eV (570 for ωB97M-V). D3 is the dftd3 library's, with zero damping for RPBE and Becke–Johnson damping for HSE06. The free adsorbate is in a box, at Γ, relaxed from a conformer that the learned potential OrbMol chose. The DFT code's cutoffs are the middle of a smooth edge, and its single points have its search for lower electronic states. The slab's runs have no spin, and that with the adsorbate was tested for a magnetic state.", "slab": "The slab was cut from the bulk crystal, with 4 trilayers, of which the lowest 2 are held. Its back is bare and relaxed. Its cell has 96 O and 48 Sn, and one adsorbate on one side, which is 0.78 per nm².", "search": "The learned potential PET-MAD with D3 and another learned potential proposed poses from 240 starts and 48 further moves. DFT took a few steps in 10 trials, and went on to relax 3. The search was for the whole molecule, and didn't look for its reactions, whose products may lie much lower. Starts were put in contact, so a barrier may lie between the gas and a structure here.", "known_errors": "Against 25 measured energies of small molecules on bare MgO, TiO₂ and ZnO, r²SCAN+rVV10 passed our check. It missed them by 0.12 eV on average (20% of their mean), always binding too strongly, and changes between like cases by 0.08 eV (23%). The other methods' errors in the energies were 9% in rev-vdW-DF2, 17% in RPBE-D3, 24% in HSE06-D3 and 19% in ωB97M-V. None of those adsorbates had Si, so this case counts as unchecked. In 76 adsorptions of molecules on silicon and, less often, its oxide and nitride, mostly weak ones, the mean differences from our values corrected to CCSD(T) were 8% (0.05 eV) for r²SCAN+rVV10, 10% for rev-vdW-DF2, 12% for ωB97M-V, 15% for RPBE-D3 and 17% for HSE06-D3. In 70 random cases, two searches that were at least as thorough as this one differed by over 0.05 eV in five (by up to 1.2 eV, or about 50%), and in a sixth only one of them found a minimum with the molecule whole. So a lower structure is missed in a few per cent or more. In 25 cases, 1.3 to 2 times the area moved the energy by 0.02 eV on average (1%), and 0.19 at most. In 27 cases on nine crystalline faces, a slab half as thick again moved it by 0.01 eV on average (1%) and 0.08 at most, but on rutile TiO₂(110) the thickness moved it by up to 0.3 eV (12%).", "notes": ["Binding on this face changes with the number of layers. On the bare slab, split water is bound about 0.1 eV (6%) more weakly than with five or six."], "doubts": ["Some of these results are doubtful; see the notes after them."], "adsorption_energy_eV": {"r²SCAN+rVV10": -1.17, "rev-vdW-DF2": -0.9, "RPBE-D3": -0.81, "HSE06-D3": -1.25, "ωB97M-V": -1.24}, "agreement": "The 5 functionals agree on the sign. They span 0.44 eV, or 38% of r²SCAN+rVV10's value.", "product_from_another_start": {"about": "In r²SCAN+rVV10 this lay below the whole adsorbate only on the first mesh. The barrier to this wasn't calculated and may be high, and other products may lie lower.", "mesh": "This state may have a partly filled band, so it and the clean slab also had single points with a Γ-centred 3×3 mesh. Those raise its energy in r²SCAN+rVV10 by 0.89 eV (61% of the first value), and give the values here. A rise from filling a band belongs to this coverage, and would be smaller for a more dilute adsorbate.", "binding": "It is split into C3H9Si (bonded to the surface's O) and CH3O (with O from the slab, with no bond to the surface). Within the adsorbate 1 Si–C bond opened. Within the slab 2 Sn–O bonds opened.", "energy_from_the_same_zero_eV": {"r²SCAN+rVV10": -0.56, "rev-vdW-DF2": -1.12, "RPBE-D3": -0.81, "HSE06-D3": null, "ωB97M-V": null}, "why_null": {"HSE06-D3": "It was run only on the first mesh, which is too coarse for this state.", "ωB97M-V": "This state may have a partly filled band, which a hybrid with full exchange at long range doesn't suit."}, "the_same_on_the_first_mesh_which_is_too_coarse_eV": {"r²SCAN+rVV10": -1.45, "rev-vdW-DF2": -2.01, "RPBE-D3": -1.7, "HSE06-D3": -1.42, "ωB97M-V": null}}, "log10_of_the_desorption_rate_per_s": {"about": "Only an estimate, which takes the binding energy for the barrier. Its prefactor of 1e16 per second is assumed, and could be off by two or three powers of ten. Each 0.1 eV of error in the energy is about another, and r²SCAN+rVV10 mostly binds too strongly, so the true rate is probably higher, and may lie outside the range. A reaction may come first.", "150 °C": {"r²SCAN+rVV10": 2, "range_over_the_functionals": [1, 6]}, "300 °C": {"r²SCAN+rVV10": 6, "range_over_the_functionals": [5, 9]}}, "in_r²SCAN+rVV10": {"geometry": {"about": "A bond here is a distance within 0.4 Å of the sum of two covalent radii, or 0.3 Å with H, and a partial one within about 0.7 Å.", "binding": "Its C is near enough to the surface's Sn for a long or partial bond.", "bonds_to_the_surface": {"adsorbate C (which had bonds to 3 H and 1 Si) to surface Sn (which had bonds to 5 O)": {"ang": [2.83], "bond_index_ICOBI": [0.11]}}, "height_of_its_lowest_C_over_the_outermost_O_ang": 1.3, "its_most_changed_bonds_free_and_adsorbed_ang": {"Si–C": [[1.873, 1.891], [1.873, 1.891], [1.873, 1.86], [1.872, 1.86]]}, "largest_move_in_the_slab_but_for_H_ang": {"O": 0.09}, "shortest_distance_to_its_periodic_images_ang": 8.16}, "parts_of_the_energy_eV": {"straining_the_slab": 0.11, "straining_the_adsorbate": 0.18, "joining_the_two_in_those_shapes": -1.46}, "rVV10's_term_within_the_whole_eV": -0.46, "bader_charges_e": {"net_on_the_adsorbate's_atoms": 0.15, "at_its_closest_bonds_before_and_after": {"adsorbate C (which had bonds to 3 H and 1 Si)": [-0.72, -0.78], "surface Sn (which had bonds to 5 O)": [2.53, 2.54]}}, "dipole_of_the_free_adsorbate_debye": 0.0, "shift_of_the_vacuum_level_on_adsorption_eV": -0.91, "structure": {"about": "In Å, from the slab's nearest atom, with z along the outward normal.", "cell_ang": [[11.709, 0.0, 0.0], [4.018, 10.997, 0.0], [0.0, 0.0, 34.0]], "adsorbate": ["Si -1.33 -0.91 3.97", "C -2.23 0.38 4.96", "H -2.72 1.09 4.29", "H -1.54 0.94 5.60", "H -2.99 -0.07 5.60", "C -0.09 -0.06 2.83", "H 0.70 0.49 3.34", "H 0.41 -0.86 2.26", "H -0.67 0.69 2.25", "C -0.44 -2.18 4.99", "H 0.32 -1.72 5.63", "H 0.07 -2.90 4.34", "H -1.13 -2.74 5.63", "C -2.56 -1.78 2.83", "H -3.06 -0.98 2.26", "H -3.34 -2.33 3.34", "H -1.97 -2.53 2.26"], "nearest_atoms_of_the_slab": ["Sn 0.00 0.00 0.00", "Sn -2.64 -1.85 0.00", "O -1.90 2.69 1.52", "O -4.51 0.86 1.52", "O 1.87 -2.71 1.52", "O -0.74 -4.53 1.52", "O -2.04 0.11 0.16", "O -0.60 -1.95 0.16", "O 0.61 1.95 0.20", "O -4.68 -1.75 0.21", "O 2.04 -0.10 0.21", "O -3.25 -3.80 0.21", "Sn -3.24 1.82 0.33", "Sn 0.60 -3.67 0.33", "Sn -0.62 3.66 0.36", "Sn -5.86 -0.01 0.36", "Sn 3.22 -1.83 0.36", "Sn -2.02 -5.50 0.36"]}}, "orbital_levels_from_the_vacuum_eV": {"about": "A thin slab's edges differ from a thick crystal's, and may be those of either face. An empty level within 1.2 eV of the vacuum is left out.", "r²SCAN+rVV10": {"clean_slab_over_the_whole_zone": {"highest_filled": -7.83, "lowest_empty": -6.4}, "free_adsorbate": {"highest_filled": -7.26}, "with_the_adsorbate_on_the_mesh": {"highest_filled": -6.95, "lowest_empty": -5.46, "shares_of_those_on_the_adsorbate": [0.0, 0.01]}}, "HSE06": {"clean_slab_over_the_whole_zone": {"highest_filled": -8.64, "lowest_empty": -6.22}, "free_adsorbate": {"highest_filled": -7.92}, "with_the_adsorbate_on_the_mesh": {"highest_filled": -7.8, "lowest_empty": -5.31, "shares_of_those_on_the_adsorbate": [0.0, 0.01]}}}, "notes_on_the_results": {"doubts": ["In the product from another start the highest filled level lies on the slab, and in HSE06 is 1.8 eV above that of the clean one, when both are counted from the vacuum on the slab's far side. That is close to the clean one's gap on the relaxations' mesh (2.4 eV), given that a transfer of charge also shifts the bands. So electrons have probably gone into the slab's conduction band. That energy may then depend more than usual on the coverage and the functional, and a self-trapped state, which could be lower, wasn't searched for."]}, "runs_below": "They are those on the slab with its adsorbate, and any that ran out of memory. The references' had like inputs, and are left out with their warnings. The first steps were stopped after six on purpose, which the DFT code can call a failure.", "run_times": ["relaxations with a learned potential, and not DFT (161 atoms): 52 s on one shared H100.", "search for poses with the learned potential PET-MAD-S 1.6.0 and D3 (161 atoms): 1,801 s on 16 vCPUs (AMD EPYC).", "r²SCAN+rVV10 first steps from several poses in the DFT code, 3 runs (161 atoms): 268 to 980 s each on 8 vCPUs (AMD EPYC, Intel Xeon).", "r²SCAN+rVV10 relaxation, 3 runs (161 atoms): 90 to 504 s each on 8 vCPUs (Intel Xeon).", "run in the DFT code that needed more memory, 4 runs: 115 to 1,930 s each on 8 vCPUs (AMD EPYC, Intel Xeon).", "r²SCAN+rVV10 single point, 3 runs (161 atoms): 188 to 256 s each on 16 vCPUs (AMD EPYC, Intel Xeon).", "rev-vdW-DF2 and RPBE single points, 2 runs (161 atoms): 134 to 139 s each on 8 vCPUs (Intel Xeon).", "HSE06 single point, 2 runs (161 atoms): 659 to 1,114 s each on 8 vCPUs (Intel Xeon).", "ωB97M-V single point, 2 runs (161 atoms): 1,152 to 1,710 s each on 16 vCPUs (Intel Xeon).", "rev-vdW-DF2 single point (161 atoms): 130 s on 16 vCPUs (AMD EPYC).", "RPBE single point (161 atoms): 94 s on 16 vCPUs (AMD EPYC)."]}